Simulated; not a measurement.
{"formula": "RbCaScCl6", "space_group": "P-31c", "property": "relaxed structure and formation energy", "method": {"name": "r²SCAN+rVV10", "program": "dft"}, "notes": ["A learned potential took the relaxation's first steps, and DFT finished it. No distortion of lower symmetry was looked for, except any that an order of spins or orbitals brings, so the crystal may be unstable against one.", "The hull is built from a list of measured and predicted phases of these elements, in the same method. Most of those were relaxed by a learned potential and then loosely by DFT, which in a few left the potential's cell as it was.", "In our tests the cohesive energies of 22 transition metals missed by 0.4 eV per atom on average, and a compound carries its elements' errors in proportion.", "The formation energy is relative to bcc Rb, fcc Ca, hcp Sc (ferromagnetic in r²SCAN+rVV10, unlike the real metal; the moments lower that metal by about 40 meV per Sc atom) and Cl₂ molecules.", "Our list of phases has no other structure of this formula, so none was compared.", "The gap of a halide in r²SCAN+rVV10 is typically 25 to 35% too narrow, by our tests."], "values": {"formation_energy_eV_per_atom": -2.579, "energy_above_hull_meV_per_atom": 22, "cohesive_energy_eV_per_atom": 4.26, "band_gap_eV": 4.73, "gap_is_direct": true, "least_direct_gap_eV": 4.73, "density_g_per_cm3": 2.28, "volume_Å3_per_atom": 31.01, "magnetic_order": "none", "dimensions_of_bonding": 3, "is_polar": false, "nearest_neighbours_Å": {"Sc–Cl": 2.5, "Ca–Cl": 2.72, "Rb–Cl": 3.23}, "neighbours": {"Rb": "6 Cl at 3.23 Å [RbCl₆ octahedron, angles 87 to 93°]", "Ca": "6 Cl at 2.72 Å [CaCl₆ octahedron, angles 77 to 96°]", "Sc": "6 Cl at 2.50 Å [ScCl₆ octahedron, angles 86 to 96°]", "Cl": "1 Sc at 2.50 Å, 1 Ca at 2.72 Å and 1 Rb at 3.23 Å"}, "shortest_distances_of_other_pairs_Å": {"Ca–Sc": 3.96}, "lowest_mixture_of_other_formulas": [{"formula": "Rb3Sc2Cl9", "space_group": "R-3c", "share_of_atoms": 0.518, "formation_energy_eV_per_atom": -2.495, "structure_is_by_analogy": true}, {"formula": "CaCl2", "space_group": "Pbca", "share_of_atoms": 0.333, "formation_energy_eV_per_atom": -2.808, "structure_is_by_analogy": true}, {"formula": "ScCl3", "space_group": "R-3", "share_of_atoms": 0.148, "formation_energy_eV_per_atom": -2.51, "structure_is_from": "the Materials Project"}], "energy_above_that_mixture_meV_per_atom": 22}, "structure": {"cell": {"a": 6.852, "c": 13.732}, "sites": [["Rb", "2b", 0, 0, 0], ["Ca", "2c", "1/3", "2/3", 0.25], ["Sc", "2d", "2/3", "1/3", 0.25], ["Cl", "12i", 0.0246, 0.3851, 0.6439]], "relaxed_in": "r²SCAN+rVV10", "before_relaxation": {"source": "a calculated one from the Alexandria database", "space_group": "P-31c", "cell": {"a": 6.944, "c": 14.292}, "sites": [["Rb", "2b", 0, 0, 0], ["Ca", "2c", "1/3", "2/3", 0.25], ["Sc", "2d", "2/3", "1/3", 0.25], ["Cl", "12i", 0.0256, 0.3874, 0.6475]]}}, "notes_on_the_results": {"notes": ["Through its 6 Cl, Ca shares edges with 3 Sc. Through its 6 Cl, Sc shares edges with 3 Ca. That count leaves out Rb.", "The CaCl₂ in the mixture lies 10 meV per atom below a measured form, which is in space group Pnnm (COD 1011280).", "The relaxed crystal is itself among the listed phases, one from Alexandria.", "No moments survive from a start with parallel spins.", "The band gap is direct, at a point near k = (0.44, 0, 0). Here k is in the reciprocal axes of the conventional cell."], "on_the_method": {"known_error": "On compounds with a large volume per atom in our tests, it missed measured formation enthalpies by 0.06 eV per atom and volumes by 1.7% on average. Its competing phases and elements may have used any of our builds. Put on one zero, their energies agreed within 0.13 meV per atom in nine of ten, but about one magnetic run in fifty ended in another state."}}, "run_times": {"relaxation_and_ground_state": ["The learned potential PET-MAD, first guess at the structure, which DFT may not use (18 atoms): 14 s on 4 vCPUs (AMD EPYC).", "r²SCAN+rVV10 single point (18 atoms, 32 k-points, spin-polarised): 6 s on 16 vCPUs (AMD EPYC).", "r²SCAN+rVV10 single point (18 atoms, 75 k-points): 31 s on 4 vCPUs (Intel Xeon).", "r²SCAN+rVV10 relaxation (18 atoms, 32 k-points, 6 steps): 9 s on 16 vCPUs (AMD EPYC).", "r²SCAN+rVV10 single point with band energies, 3 runs (18 atoms, 32 k-points): from 5 s (bands at 25 k-points) to 9 s (bands at 30 k-points) on 16 vCPUs (AMD EPYC), summing to 22 s.", "Together these used 13 vCPU-minutes."]}}